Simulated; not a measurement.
{"formula": "LaAs3O9", "space_group": "Cmcm", "property": "electric field gradients and quadrupole couplings", "method": {"name": "r²SCAN", "program": "dft", "known_error": "In our tests on 74 crystals, 83 quadrupole couplings of various elements lay typically 10% from the measured ones, and within 25% four times in five, though small ones can be far off."}, "notes": ["The gradients are for atoms at rest. Vzz is the tensor's principal value of largest size. A coupling is the size of eQVzz/h, for the isotope's tabulated quadrupole moment Q (Stone, IAEA, INDC(NDS)-0833, 2021). A site's number counts its element's sites in the structure's order.", "The remaining notes are on the crystal's structure and ground state.", "The gap in r²SCAN is typically 20 to 30% too narrow, by our tests."], "caution": "Some of these results are doubtful; see the notes after them.", "structure": {"cell": {"a": 6.098, "b": 8.327, "c": 11.344}, "sites": [["La", "4c", 0, 0.2527, 0.25], ["As", "4a", 0, 0, 0], ["As", "8f", 0, 0.3845, 0.59], ["O", "4c", 0, 0.566, 0.25], ["O", "8f", 0, 0.1744, 0.6108], ["O", "8f", 0, 0.3956, 0.0694], ["O", "16h", 0.1968, 0.1021, 0.0953]], "relaxed_in": "r²SCAN", "starting_structure": "a guess, made by putting other elements into another crystal's structure, and relaxing or resizing it with learned potentials"}, "values": {"sites": {"La": {"Vzz_1e21_V_per_m2": -36.5, "asymmetry": 0.82, "isotope": "139La", "quadrupole_coupling_size_MHz": 182, "highest_NQR_line_MHz": 36.2}, "As1": {"Vzz_1e21_V_per_m2": 5.9, "asymmetry": 0.07, "Vzz_axis": "towards a neighbouring O", "isotope": "75As", "quadrupole_coupling_size_MHz": 44.4, "highest_NQR_line_MHz": 22.2}, "As2": {"Vzz_1e21_V_per_m2": -6.53, "asymmetry": 0.14, "Vzz_axis": "towards a neighbouring O", "isotope": "75As", "quadrupole_coupling_size_MHz": 49.1, "highest_NQR_line_MHz": 24.6}, "O1": {"Vzz_1e21_V_per_m2": 15.4, "asymmetry": 0.48, "isotope": "17O", "quadrupole_coupling_size_MHz": 9.51, "highest_NQR_line_MHz": 2.74}, "O2": {"Vzz_1e21_V_per_m2": 15.6, "asymmetry": 0.61, "isotope": "17O", "quadrupole_coupling_size_MHz": 9.68, "highest_NQR_line_MHz": 2.73}, "O3": {"Vzz_1e21_V_per_m2": -12.1, "asymmetry": 0.85, "isotope": "17O", "quadrupole_coupling_size_MHz": 7.47, "highest_NQR_line_MHz": 2.03}, "O4": {"Vzz_1e21_V_per_m2": 14.3, "asymmetry": 0.78, "isotope": "17O", "quadrupole_coupling_size_MHz": 8.87, "highest_NQR_line_MHz": 2.43}}}, "ground_state": {"method": "r²SCAN", "program": "dft", "energy_above_hull_meV_per_atom": 89, "magnetic_order": "none"}, "notes_on_the_results": {"notes": ["By Löwdin's projections, As1's p orbital along the axis of Vzz holds 0.66 electrons, and the two across it 0.65 each on average; As2's p orbital along the axis of Vzz holds 0.66 electrons, and the two across it 0.66 each on average. These counts move charge from anions to cations, so they compare only between sites with like neighbours, and to about 0.03 electron. In our tests an imbalance of under 0.2 electron followed the gradient poorly.", "Where the asymmetry is near 1, Vzz's sign and axis say little.", "The remaining notes are on the crystal's structure and ground state.", "Another structure of this formula, one built by analogy with a form of LaP₃O₉, in space group C222_1, lies 58 meV per atom below the crystal."]}, "run_times": {"this_property": ["r²SCAN single point with electric field gradients (26 atoms, 144 k-points): 9 s on 16 vCPUs (Intel Xeon).", "r²SCAN single point (26 atoms, 144 k-points): 6 s on 16 vCPUs (AMD EPYC).", "Together these used 4.0 vCPU-minutes."]}}